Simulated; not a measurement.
{"formula": "NaUCl6", "space_group": "C2/m", "property": "effective masses", "method": {"name": "r²SCAN+rVV10 without spin–orbit coupling or phonons, as the bare bands' conductivity masses, averaged over each edge's carriers at 300 K", "program": "The DFT code and BoltzTraP2 26.3.1"}, "notes": ["A carrier's mass is the harmonic mean over directions.", "The distance to the next band is the least at one k-point, among the states within 0.1 eV of the edge.", "A density-of-states mass is that of one band with both spins which would hold as many carriers.", "The moments are held in their order, which a real crystal may have lost at 300 K. Another order, even of nearly the same energy, can halve or double a heavy mass.", "Values are capped at 50 mₑ. A heavier mass is only rough, and the interpolation's noise can make it far too light.", "In reality an actinide's 5f bands are much changed by spin–orbit coupling and by correlation, which are left out, so the figures for any edge that is made of them are only a rough guide.", "Coordinates of k are in the reciprocal axes of the conventional cell.", "The remaining notes are on the crystal's structure and ground state.", "A partly filled 5f shell has several states in r²SCAN, and a calculation can end in one that is up to 0.1 eV per atom above the lowest, with another gap and another ranking of the magnetic orders. In our tests against measurement, r²SCAN bound uranium's fluorides and chlorides too strongly, by 0.06 to 0.24 eV per atom, and most at its highest valences.", "The ground state's moments on uranium are the spins alone, without the orbital moments that spin–orbit coupling brings. The real moments on uranium, and their order, may be quite different, or they may vanish.", "r²SCAN puts the filled 5f levels of uranium too high and the empty ones too low, so the real gap may be much wider than r²SCAN's, as it was by 1.5 to 2 eV in our tests of three dioxides.", "With spin–orbit coupling a gap in r²SCAN+rVV10 is usually too narrow, so it needn't be nearer the real one than the gap without.", "r²SCAN+rVV10 can choose the wrong magnetic order, or give one to a crystal that really has none."], "caution": "Some of these results are doubtful; see the notes after them.", "structure": {"cell": {"a": 6.677, "b": 10.867, "c": 6.531, "beta": 106.51}, "sites": [["Na", "2a", 0, 0, 0], ["U", "2d", 0, 0.5, 0.5], ["Cl", "4i", 0.2483, 0, 0.7237], ["Cl", "8j", 0.2174, 0.3371, 0.7407]], "relaxed_in": "r²SCAN+rVV10", "starting_structure": "a calculated one from the Open Quantum Materials Database"}, "values": {"electron_mass_mₑ": 8.1, "electron_masses_by_direction_mₑ": {"at 16° from [101]": 4.3, "along b": 13, "at 15° from [10−1]": 16}, "electron_mass_within_layers_mₑ": 6.8, "electron_density_of_states_mass_mₑ": 4.4, "effective_density_of_conduction_states_at_300_K_per_cm3": 2.4e+20, "conduction_bottom_at": "zone-boundary point k = (0, 0, 0.5)", "distance_to_the_next_conduction_band_of_its_spin_eV": 0.02, "distance_to_the_conduction_bottom_of_the_other_spin_eV": 0.28, "hole_mass_mₑ": "over 50", "hole_masses_by_direction_mₑ": {"along b": "over 50", "at 7° from a": "over 50", "at 7° from the normal to the ab plane": "over 50"}, "hole_mass_within_layers_mₑ": "over 50", "hole_density_of_states_mass_mₑ": 27, "effective_density_of_valence_states_at_300_K_per_cm3": 3.5e+21, "valence_top_at": "Γ", "distance_to_the_next_valence_band_of_its_spin_eV": 0.99, "distance_to_the_valence_top_of_the_other_spin_eV": 1.04}, "ground_state": {"method": "r²SCAN+rVV10", "program": "dft", "energy_above_hull_meV_per_atom": 0, "magnetic_order": "ferromagnetic", "kind_of_order_is_decided_in_this_method": false}, "notes_on_the_results": {"notes": ["The valence band comes within 0.02 eV of its top at the zone-boundary point k = (0, 0, 0.5) too.", "Holes, whose edge lies at Γ: 1300 mₑ along b, 2100 at 7° from a and 5000 at 7° from the normal to the ab plane, with a harmonic mean of 2100. Within the layers the mass runs from 2100 mₑ at 7° from a to 5000 at 7° from the normal to the ab plane, with a harmonic mean of 3000. Their band comes within 0.02 eV of that edge at the zone-boundary point k = (0, 0, 0.5), where the gap counts as direct. Their density-of-states mass, that of one band with both spins which would hold as many carriers as all their valleys do, is 27.0 mₑ. At the edge's own wavevector, the next band of its spin lies 1.12 eV lower. Among the states within 0.1 eV of the edge, that vertical distance falls to about 0.99 eV. The other spin's edge lies about 1.04 eV lower.", "The gap of these bands, 1.63 eV, is well under HSE06's, 3.69, so their edges may be other states than the real ones, or have other shapes.", "The remaining notes are on the crystal's structure and ground state.", "The magnetic order is undecided, since the lowest states are too close to rank with confidence.", "The gap depends on the order: in r²SCAN+rVV10 and on the same k-points, another state, with opposed spins and no net moment, has a gap that is 0.10 eV wider."], "on_the_method": {"known_error": "We have no test on magnets or on bands as narrow as its electrons' and holes', whose masses depend strongly on the functional, and whose real carriers often hop as small polarons."}}, "run_times": {"this_property": ["r²SCAN+rVV10 single point with band energies, 5 runs (8 atoms, 192 k-points, spin-polarised): from 9 s (bands at 5 k-points) to 25 s (bands at 320 k-points) on 16 vCPUs (AMD EPYC), summing to 86 s.", "BoltzTraP2, band interpolation and Boltzmann transport (8 atoms, 10 bands, 344 irreducible k-points): 8 s on 4 vCPUs (Intel Xeon).", "Together these used 23 vCPU-minutes."]}}